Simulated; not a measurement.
{"formula": "Na2PuO4", "space_group": "Pbam", "property": "band gap", "method": {"name": "HSE06, without phonons or spin–orbit coupling", "program": "dft", "known_error": "We have no test on such magnets, and in our tests on four magnetic dioxides of actinides HSE06 missed the measured gap by 0.3 eV on average."}, "notes": ["Spin–orbit coupling, which is left out, splits a partly filled f shell, and may change this gap markedly.", "Coordinates of k are in the reciprocal axes of the conventional cell.", "The remaining notes are on the crystal's structure and ground state.", "A partly filled 5f shell has several states in r²SCAN, and a calculation can end in one that is up to 0.1 eV per atom above the lowest, with another gap and another ranking of the magnetic orders.", "r²SCAN puts the filled 5f levels of plutonium too high and the empty ones too low, so the real gap may be much wider than r²SCAN's, as it was by 1.5 to 2 eV in our tests of three dioxides.", "r²SCAN can choose the wrong magnetic order, or give one to a crystal that really has none."], "caution": "The crystal's structure or ground state is in some doubt; see the notes after the results.", "structure": {"cell": {"a": 5.721, "b": 9.532, "c": 3.455}, "sites": [["Na", "4g", 0.0641, 0.3198, 0], ["Pu", "2b", 0, 0, 0.5], ["O", "4g", 0.2161, 0.0523, 0], ["O", "4h", 0.1356, 0.8208, 0.5]], "relaxed_in": "r²SCAN", "starting_structure": "a guess, made by putting other elements into another crystal's structure, and relaxing or resizing it with learned potentials"}, "values": {"band_gap_eV": 2.54, "gap_type": "direct", "valence_top_at": "zone-boundary point k = (0, 0, 0.5)", "conduction_bottom_at": "zone-boundary point k = (0, 0, 0.5)", "least_direct_gap_eV": 2.54, "band_gap_with_spin_orbit_eV": null}, "ground_state": {"method": "r²SCAN", "program": "dft", "energy_above_hull_meV_per_atom": 0, "band_gap_eV": 0.77, "band_gap_with_spin_orbit_eV": 0.7, "magnetic_order": "ferromagnetic", "kind_of_order_is_decided_in_this_method": false}, "notes_on_the_results": {"notes": ["Both edges belong to the majority spin.", "HSE06 with spin–orbit coupling isn't set up here for magnets. The change that the coupling makes in r²SCAN would leave a gap of 2.47 eV, but what it does to this partly filled shell there needn't hold in HSE06.", "The remaining notes are on the crystal's structure and ground state.", "The ground state's moments on plutonium are the spins alone, without the orbital moments that spin–orbit coupling brings. The real moments on plutonium, and their order, may be quite different, or they may vanish.", "The magnetic order is undecided, since the lowest states are too close to rank with confidence."]}, "run_times": {"this_property": ["HSE06 single point with band energies, 2 runs (14 atoms, 54 k-points, bands at 9 k-points, spin-polarised): 2.2 to 6.6 min each on 16 vCPUs.", "PBEsol+U single point, 2 runs (14 atoms, 18 k-points, spin-polarised): 6 to 30 s each on 4 vCPUs (AMD EPYC).", "PBEsol+U search for the lowest filling of the orbitals (14 atoms, 18 k-points, spin-polarised, light settings): 2.3 min on 4 vCPUs (Intel Xeon).", "Together these used 2.5 vCPU-hours."]}}